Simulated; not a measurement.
{"formula": "Nb6IrSb", "space_group": "Pm-3", "property": "optical response and colour of a metal", "method": {"name": "r²SCAN", "program": "dft", "known_error": "In our tests on 21 metals, its reflectance near 633 nm missed the measured one by 4 percentage points in the median, but by 19 to 28 in copper, TiN and AuAl₂, and in an earlier test by 38 in VN."}, "notes": ["The spectrum is that of independent particles, without local fields or spin–orbit coupling. The free electrons' damping isn't calculated, but taken as 0.1 eV. The transitions between bands are smeared by 0.1 eV, and their lifetimes, which would smooth peaks and dips, are left out.", "A reflectance is a flat surface's at normal incidence, and the colour is that of its mirror reflection in daylight. They and ε are means over polarisations. The film is free-standing and has that mean ε, and the sunlight is AM1.5G. The sphere is far smaller than the wavelength, and a value for a range is a mean over photon energy.", "The lowest plasmon is taken as the first energy at which ε₁ rises through zero with an ε₂ under 2, or under 5 if that zero is sharp. The strongest peak of energy loss can lie far higher. Over 8 eV ε₁ often grazes zero, so the plasmon can be many eV wide, and another zero could have counted. Its energy hasn't been tested against measurement."], "structure": {"cell": {"a": 5.216}, "sites": [["Nb", "6f", 0.2444, 0, 0.5], ["Ir", "1a", 0, 0, 0], ["Sb", "1b", 0.5, 0.5, 0.5]], "relaxed_in": "r²SCAN", "starting_structure": "a calculated one from the Open Quantum Materials Database"}, "values": {"unscreened_plasma_energy_of_free_electrons_eV": 2.84, "lowest_plasmon_eV": 21.17, "interband_onset_eV": null, "reflectance_percent": {"450 nm": 64, "550 nm": 63, "633 nm": 67, "650 nm": 68}, "permittivity_at_633_nm": {"ε1": -8.7, "ε2": 35}, "interband_ε2": {"0.5 eV": 108, "0.75 eV": 62, "1 eV": 44, "1.25 eV": 50, "1.5 eV": 59, "2 eV": 34, "3 eV": 18, "5 eV": 11}, "plasmonic_quality_−ε1/ε2_at_633_nm": 0.25, "colour_CIELAB": {"L*": 84, "a*": 2, "b*": 1, "C*": 2}, "sunlight_absorbed_by_an_opaque_piece_percent": 34, "daylight_through_a_10_nm_film_percent": 13, "absorption_of_a_small_sphere_in_water_um2_per_um3": {"400 to 700 nm": 10, "700 to 1350 nm": 2.6}, "mean_interband_ε2_from_800_to_2500_nm": 60}, "ground_state": {"method": "r²SCAN", "program": "dft", "energy_above_hull_meV_per_atom": 93, "magnetic_order": "none"}, "notes_on_the_results": {"notes": ["The mean ε₁ first rises through zero at 0.90 eV, but with an ε₂ of 50 that is too damped to count as a plasmon. The lowest zero that is sharp, or has little loss, is the plasmon at 21.17 eV.", "Up to 8 eV, the mean ε₂ of the transitions between bands has a local peak of 62 at 1.4 eV. It is already over 1 at 0.3 eV, the lowest energy that is looked at, so no onset is given. A clear window, in which it stays under 1 just above the plasmon, is looked for only where the plasmon lies under 5 eV.", "The absorption of a small sphere of it in water has no strong, clear peak between 0.5 and 5 eV, but rises to 51 μm² per μm³ by 5 eV. The sphere's plasmon needs ε₁ near −3.5 and a small ε₂."]}, "run_times": {"this_property": ["r²SCAN single point with independent-particle optics (8 atoms, 432 k-points, 134 bands, k·p interpolation between the k-points): 53 s on 4 vCPUs (Intel Xeon)."]}}